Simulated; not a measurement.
{"formula": "Na2Sc3Cl8", "space_group": "Cm", "property": "Bader charges", "method": {"name": "r²SCAN, with Bader's analysis of the density", "program": "our DFT code", "known_error": "In our tests on over 100 crystals, our DFT code's and VASP's mean charges of an element differed by 0.01 e in the median, and by about 0.3 e at most, in perchlorates, where our DFT code's match a calculation with all the electrons."}, "notes": ["Sites are numbered by element in the order of the structure's list, and are given only where an element's atoms differ by 0.05 e or more.", "A Bader charge is not an oxidation state: in a salt it's usually smaller, and in an alloy it also counts how the atoms share the space.", "Our own script averages the atoms' charges, and gives any maximum of the density on a bond between two like atoms of a non-metal or metalloid to those atoms.", "The remaining notes are on the crystal's structure and ground state.", "r²SCAN can choose the wrong magnetic order, or give one to a crystal that really has none."], "caution": "The crystal's structure or ground state is in some doubt; see the notes after the results.", "values": {"mean_charges_e": {"Na": 0.89, "Sc": 1.59, "Cl": -0.82}, "charges_of_unlike_sites_e": {"Sc1": 1.55, "Sc2": 1.61, "Cl1": -0.79, "Cl2": -0.79, "Cl3": -0.9, "Cl4": -0.82, "Cl5": -0.81, "Cl6": -0.82}, "mean_basin_volumes_Å3": {"Na": 9.9, "Sc": 12.0, "Cl": 31.5}}, "structure": {"cell": {"a": 13.959, "b": 7.29, "c": 6.325, "beta": 102.54}, "sites": [["Na", "2a", 0, 0, 0], ["Na", "2a", 0.4613, 0, 0.2814], ["Sc", "2a", 0.7232, 0, 0.0658], ["Sc", "4b", 0.2228, 0.2727, 0.6349], ["Cl", "2a", 0.1167, 0, 0.7161], ["Cl", "2a", 0.3219, 0, 0.5188], ["Cl", "2a", 0.5895, 0, 0.713], ["Cl", "2a", 0.8329, 0, 0.4804], ["Cl", "4b", 0.1172, 0.2657, 0.2333], ["Cl", "4b", 0.3457, 0.2566, 0.0003]], "relaxed_in": "r²SCAN", "starting_structure": "a calculated one from the Alexandria database"}, "ground_state": {"method": "r²SCAN", "program": "our DFT code", "energy_above_hull_meV_per_atom": 30, "magnetic_order": "antiferromagnetic"}, "notes_on_the_results": {"notes": ["The basins leave out 2% of the cell, where the density is under 0.001 electrons per bohr³.", "The remaining notes are on the crystal's structure and ground state.", "The crystal's relaxation began in space group C2/m with 13 atoms in the primitive cell, and didn't keep that symmetry.", "Against the structure on which the magnetic orders were first compared, the lowest one's relaxation strains the crystal by up to 1.8% and shifts atoms by up to 0.32 Å.", "Without a U, the gap in r²SCAN of a compound with moments on an open d shell can be several times too narrow."]}, "run_times": {"this_property": ["Our DFT code, r²SCAN single point with Bader charges (26 atoms, 32 k-points, spin-polarised): 23 s on 16 vCPUs (AMD EPYC)."]}}